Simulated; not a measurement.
{"formula": "AgAuSn6", "space_group": "R-3", "property": "Mössbauer parameters", "of": {"nucleus": "197Au"}, "method": {"name": "r²SCAN", "program": "dft", "known_error": "Those of linear gold(I) were 11 to 38% too small, and those of square-planar gold(III) up to 1.9 mm/s off, most of all where the measured one is near zero."}, "notes": ["Spin–orbit coupling is left out, which can move the gradients at and beside Au and Sn. In our tests it moved some heavy elements' by next to nothing, and Bi's in Bi₂Se₃ by over half.", "The line was fitted to shifts from −1.47 to +2.45 mm/s, so one outside that range may be further off.", "The remaining notes are on the crystal's structure and ground state.", "r²SCAN puts grey tin, the reference for Sn, about 0.1 eV per atom too far below white tin, the metal (against the real difference in Mehl et al., arXiv:2010.07168). So a metal's formation energy can be about 0.1 eV too high for each Sn atom, as our fit to measured intermetallics also finds, with a wide scatter. That changes its energy above the hull only where elemental Sn is a competing phase."], "values": {"sites": {"Au": {"isomer_shift_mm_per_s": null, "quadrupole_splitting_mm_per_s": 1.52, "Vzz_1e21_V_per_m2": 14.3, "asymmetry": 0.01, "Vzz_axis": "along c"}}}, "structure": {"cell": {"a": 6.838, "c": 15.097}, "sites": [["Ag", "3a", 0, 0, 0], ["Au", "3b", 0, 0, 0.5], ["Sn", "18f", 0.0037, 0.2721, 0.2499]], "relaxed_in": "r²SCAN", "starting_structure": "a calculated one from the Alexandria database"}, "ground_state": {"method": "r²SCAN", "program": "dft", "energy_above_hull_meV_per_atom": 133, "magnetic_order": "none"}, "notes_on_the_results": {"notes": ["The parameters are for atoms at rest. Velocities are for the γ ray of 77.3 keV. The splitting has the sign of eQVzz, for the ground level's tabulated quadrupole moment Q of +547 mb (Stone, IAEA, INDC(NDS)-0833, 2021).", "At Au the isomer shift comes out as +4.00 mm/s.", "By Löwdin's projections in the DFT code, Au's d orbitals hold 9.60 electrons, and dxy + dx²−y² − (dxz + dyz)/2 − dz² is −0.07, with z along the axis of Vzz. These counts move charge from anions to cations, so they compare only between sites with like neighbours, and to about 0.03 electron. A positive imbalance makes Vzz more positive, but uneven p orbitals, which aren't counted, often outweigh it.", "The isomer shift is against a source in Pt, from the density at the nucleus by a straight line that is fitted to the measured shifts of 12 sites. It misses those by nearly a fifth of their range, so the shift isn't given as a value.", "The remaining notes are on the crystal's structure and ground state.", "The crystal's relaxation began in space group P-1 with 8 atoms in the primitive cell, and ended within 0.03 Å of the higher symmetry of space group R-3."]}, "run_times": {"this_property": ["r²SCAN single point with electric field gradients (8 atoms, 2,016 k-points): 2.5 min on 16 vCPUs (Intel Xeon).", "r²SCAN single point with electric field gradients on a coarser k-mesh as a check (8 atoms, 10×10×10 k-mesh): 74 s on 16 vCPUs (Intel Xeon).", "r²SCAN single point (8 atoms, 8×8×8 k-mesh): 29 s on 16 vCPUs (AMD EPYC).", "Together these used 67 vCPU-minutes."]}}